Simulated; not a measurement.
{"molecule": "WCl5(SH)", "what": "How pentachloro(sulfanyl)tungsten ionises, takes up an electron and breaks into ions, in the gas", "formula": "HCl5SW", "ligands": {"SH": "sulfanyl"}, "about": "Each species is calculated as one molecule in vacuum, in its lowest form found. Molecules are chosen to fill series, and some have never been made.", "series": ["The ions of WCl5X, in the gas", "Ions by the loss of Cl from WCl5X, in the gas", "Ions by the loss of X from WCl5X, in the gas"], "method": {"program": "PySCF 2.15.1, with density fitting. Our own code converges most of its orbitals, by direct minimisation, moves the atoms, and does some of its sums in a faster order.", "structures": "Relaxed in ωB97X-D3(BJ) and def2-TZVP (def2-SVP on C and H past 12 atoms), with core potentials beyond Kr, and with diffuse s and p functions for an anion. Differences of its forces gave the harmonic vibrations. Hirshfeld's charges and spins rest on spherical, spin-restricted Hartree–Fock atoms in their ground configurations, with fractional fillings.", "search": "A neutral's shapes, conformers and spins were searched with the learned potential OrbMol-v2, and then with DFT. Each ion was relaxed in its likely spins, first in def2-SVP, from the neutral's structure, from forms that the potential proposed and, with up to 8 atoms, from stretched and bent ones. It's the lowest form that any start reached, even if its bonds changed. Other isomers weren't searched for, and may lie lower.", "energies": "Differences of single points on those structures, with all electrons and scalar relativity (X2C), in x2c-TZVPPall with diffuse s, p and d functions (on H, x2c-TZVPall with a diffuse s). Each electronic state is the lowest found in ωB97X-D3(BJ), and the other methods start from it. Open shells are unrestricted, and so is a singlet where that was found to lower it. The main method is ωB97M-V, whose VV10 term is added after convergence, and B2GP-PLYP is a double hybrid. Each species has the spin that is lowest in ωB97M-V, unless all three other functionals put another lower. PBE0, and r²SCAN more so, tend to spread a hole or an extra electron too widely, which makes such ions too stable. An anion counts only if it holds its electron, in ωB97M-V and at its own structure, since the energy of one that doesn't depends on the basis.", "CCSD(T)": "On BHandHLYP's determinant of the same state, in x2c-QZVPPall with diffuse s to f functions (on H, x2c-TZVPPall with diffuse s and p). The empty orbitals are cut to the natural ones with fillings over about 10⁻⁴, and MP2 adds the rest. The valence is correlated, with the outer core of groups 1 to 12 and the filled d shell of groups 13 and 14. It isn't extrapolated to a complete basis.", "shared_terms": "Every method's value includes the same spin–orbit shift, from two-component X2C with Boettger's screening, in a split-valence basis, with 30% exact and 70% non-collinear Slater exchange, whose spin part is scaled where a transition metal's spin would otherwise change. In tests that scaling itself lowered a state by up to 0.14 eV (2% of an ionisation energy), and which states had it isn't recorded. The shift can also miss much of a degenerate level's lowering, which matters most in small radicals of heavy metals. Adiabatic values and thresholds are for 0 K, with the same unscaled zero-point energies. Vertical ones have none. An affinity is positive where the anion lies below the neutral.", "neutrals_whose_search_was_refined_in_PBE0-D3(BJ)_in_dft": ["WCl5(SH)", "WCl5", "SH"]}, "checks_against_measurements": ["On 24 measured vertical ionisation energies of transition metals' compounds (d⁰ and d¹⁰ halides and oxides, metallocenes and two carbonyls), ωB97M-V is off by a mean of 0.22 eV (2.3%), which passes the limit of 5% that was set beforehand, as do its trends. It had no case like this one, so this counts as unchecked.", "On 23 measured adiabatic ionisation energies of transition metals' compounds (small oxides, carbonyls, Cp compounds and three monofluorides), ωB97M-V is off by a mean of 0.22 eV (2.9%), which passes the limit of 5% that was set beforehand, as do its trends. It had no case like this one, so this counts as unchecked.", "On 36 measured adiabatic electron affinities of transition metals' compounds (mostly oxides and carbonyls, with only two halides), ωB97M-V is off by a mean of 0.20 eV (9.8%), which passes the limit of 12% that was set beforehand, as do its trends. It had no case like this one, so this counts as unchecked.", "On 14 measured vertical detachment energies (two thirds of them of metal halides' closed-shell anions), ωB97M-V is off by a mean of 0.13 eV (2.7%), but that is too few to judge. It gave no value for 1 more. Its mean signed error is -2.0%, and its largest is 0.22 eV. Its differences between related molecules are 17% off, and 5 of the 5 that are clearly not zero have the right sign. The other methods' mean errors are PBE0-D3(BJ) 11.1% on 14, r²SCAN-D4 15.0% on 14, B2GP-PLYP-D3(BJ) 5.4% on 14, CCSD(T) 1.2% on 14.", "On 16 measured thresholds of dissociative ionisation (of halomethanes, three hydrides and three carbonyls), ωB97M-V is off by a mean of 0.25 eV (2.1%), which passes the limit of 3% that was set beforehand, as do its trends. It had no case like this one, so this counts as unchecked.", "Vertical affinities and the other thresholds have no check of their own."], "check_of_the_search": "120 of these molecules, of up to 25 atoms, were drawn at random and calculated again from other starts, with twice the search. Of 63 main-group ones, 59 kept their ionisation energies and adiabatic affinity within 0.05 eV (about 0.5% of an ionisation energy), and in 1 a value changed by over 0.2 eV or only one search found the ion. Of 57 with a transition metal, 54 kept their ionisation energies and adiabatic affinity within 0.05 eV (about 0.5% of an ionisation energy), and in none a value changed by over 0.2 eV or only one search found the ion.", "check_in_a_second_code": "Psi4 1.11 repeated ωB97M-V's single points for 56 small molecules drawn at random, from its own first guess and with no search for the electronic state. Of 99 adiabatic ionisation energies and affinities, 88 agree within 0.02 eV (about 0.2% of an ionisation energy, or 1% of an affinity), and 9 differ by over 0.1 eV. In 8 of those Psi4's total energies are the higher, as they would be if it stopped in a higher state. The median difference is 0.3 meV. ", "doubts": ["Some of these results are doubtful; see the notes after them."], "ionisation": {"vertical_ionisation_energy": {"eV": {"ωB97M-V": 10.04, "PBE0-D3(BJ)": 9.85, "r²SCAN-D4": 9.69, "B2GP-PLYP-D3(BJ)": 9.95, "CCSD(T)": 10.04}, "agreement": "They agree on its sign, and span 0.35 eV (3% of ωB97M-V's).", "of_which_eV": {"spin–orbit": 0.0}}, "adiabatic_ionisation_energy": {"eV": {"ωB97M-V": 9.13, "PBE0-D3(BJ)": 9.03, "r²SCAN-D4": 9.01, "B2GP-PLYP-D3(BJ)": 9.13, "CCSD(T)": 9.21}, "agreement": "They agree on its sign, and span 0.20 eV (2% of ωB97M-V's).", "of_which_eV": {"zero-point": -0.01, "spin–orbit": -0.01}}, "the_ion's_relaxation_from_the_neutral's_structure_in_ωB97M-V_eV": -0.89, "the_orbital_that_is_emptied_in_ωB97M-V": {"percent_on": {"S 3p": 67, "Cl 3p": 26, "W 5d": 6}, "rms_radius_Å": 2.0, "without_that_electron_it_is_a": "doublet"}}, "attachment": {"vertical_electron_affinity": {"eV": {"ωB97M-V": 3.98, "PBE0-D3(BJ)": 3.67, "r²SCAN-D4": 3.43, "B2GP-PLYP-D3(BJ)": 3.47, "CCSD(T)": 3.71}, "agreement": "They agree on its sign, and span 0.55 eV (14% of ωB97M-V's).", "of_which_eV": {"spin–orbit": 0.13}}, "adiabatic_electron_affinity": {"eV": {"ωB97M-V": 4.31, "PBE0-D3(BJ)": 3.97, "r²SCAN-D4": 3.79, "B2GP-PLYP-D3(BJ)": 3.83, "CCSD(T)": 4.06}, "agreement": "They agree on its sign, and span 0.52 eV (12% of ωB97M-V's).", "of_which_eV": {"zero-point": 0.04, "spin–orbit": 0.07}}, "anion's_vertical_detachment_energy": {"eV": {"ωB97M-V": 4.52, "PBE0-D3(BJ)": 4.15, "r²SCAN-D4": 3.88, "B2GP-PLYP-D3(BJ)": 3.96, "CCSD(T)": 4.21}, "agreement": "They agree on its sign, and span 0.64 eV (14% of ωB97M-V's).", "of_which_eV": {"spin–orbit": 0.07}}, "the_ion's_relaxation_from_the_neutral's_structure_in_ωB97M-V_eV": -0.36, "the_extra_electron's_orbital_in_the_relaxed_anion_in_ωB97M-V": {"percent_on": {"W 5d": 65, "Cl 3p": 30}, "rms_radius_Å": 1.8, "without_that_electron_it_is_a": "singlet"}}, "breaking": {"a_threshold_is": "The least energy that an electron has to bring, for two parts at rest in their lowest forms. An ion can appear later than that, since no barrier or rate of breaking is calculated, and attachment happens only at the molecule's resonances, which aren't calculated either. A negative threshold means that the step gives out energy. To break a bond into neutrals or an ion pair, an electron usually has to excite the molecule first, which can take several eV more than the energy given. Only the breaks that are listed were calculated, and another, such as one within a ligand or the loss of H2 or HX, may need less.", "breaks": [{"parts": [{"species": "WCl4(SH)", "name": "tetrachloro(sulfanyl)tungsten", "spins": {"WCl4(SH)": "doublet", "WCl4(SH)⁺": "singlet", "WCl4(SH)⁻": "triplet"}, "in_ωB97M-V_eV": {"adiabatic ionisation energy, to WCl4(SH)⁺ (rearranged)": 8.22, "adiabatic electron affinity": 3.4}, "notes": ["WCl4(SH)⁺ has 1 stretched or broken S–H bond (3.74 Å) and 1 new Cl–H contact at a bonding distance (1.29 Å).", "In the search's def2-SVP, the lowest form with the neutral's bonds is a singlet 0.5 eV higher, which may not be a minimum."]}, {"species": "Cl", "name": "chlorine atom", "spins": {"Cl": "doublet", "Cl⁺": "triplet", "Cl⁻": "singlet"}, "in_ωB97M-V_eV": {"adiabatic ionisation energy": 12.99, "adiabatic electron affinity": 3.59}}], "thresholds": [{"bond dissociation energy at 0 K": "WCl5(SH) → WCl4(SH) + Cl", "eV": {"ωB97M-V": 1.57, "PBE0-D3(BJ)": 1.85, "r²SCAN-D4": 2.07, "B2GP-PLYP-D3(BJ)": 2.02, "CCSD(T)": 1.81}, "agreement": "They agree on its sign, and span 0.50 eV (32% of ωB97M-V's).", "of_which_eV": {"zero-point": -0.04, "spin–orbit": -0.1}}, {"dissociative ionisation": "e⁻ + WCl5(SH) → WCl4(SH)⁺ (rearranged) + Cl + 2 e⁻", "eV": {"ωB97M-V": 9.8, "PBE0-D3(BJ)": 9.98, "r²SCAN-D4": 10.1, "B2GP-PLYP-D3(BJ)": 9.73, "CCSD(T)": 9.73}, "agreement": "They agree on its sign, and span 0.37 eV (4% of ωB97M-V's).", "of_which_eV": {"zero-point": -0.04, "spin–orbit": -0.08}, "dissociation_energy_of_WCl5(SH)⁺_into_these_in_ωB97M-V_eV": 0.67}, {"dissociative ionisation": "e⁻ + WCl5(SH) → WCl4(SH) + Cl⁺ + 2 e⁻", "eV": {"ωB97M-V": 14.56, "PBE0-D3(BJ)": 14.82, "r²SCAN-D4": 15.1, "B2GP-PLYP-D3(BJ)": 14.91, "CCSD(T)": 14.71}, "agreement": "They agree on its sign, and span 0.54 eV (4% of ωB97M-V's).", "of_which_eV": {"zero-point": -0.04, "spin–orbit": -0.07}, "dissociation_energy_of_WCl5(SH)⁺_into_these_in_ωB97M-V_eV": 5.43}, {"dissociative attachment": "e⁻ + WCl5(SH) → WCl4(SH)⁻ + Cl", "eV": {"ωB97M-V": -1.82, "PBE0-D3(BJ)": -1.28, "r²SCAN-D4": -0.89, "B2GP-PLYP-D3(BJ)": -1.06, "CCSD(T)": -1.47}, "agreement": "They agree on its sign, and span 0.93 eV (51% of ωB97M-V's).", "of_which_eV": {"zero-point": -0.07, "spin–orbit": -0.09}, "dissociation_energy_of_WCl5(SH)⁻_into_these_in_ωB97M-V_eV": 2.49}, {"dissociative attachment": "e⁻ + WCl5(SH) → WCl4(SH) + Cl⁻", "eV": {"ωB97M-V": -2.01, "PBE0-D3(BJ)": -1.67, "r²SCAN-D4": -1.5, "B2GP-PLYP-D3(BJ)": -1.49, "CCSD(T)": -1.72}, "agreement": "They agree on its sign, and span 0.52 eV (26% of ωB97M-V's).", "of_which_eV": {"zero-point": -0.04, "spin–orbit": -0.06}, "dissociation_energy_of_WCl5(SH)⁻_into_these_in_ωB97M-V_eV": 2.3}, {"ion pair": "e⁻ + WCl5(SH) → WCl4(SH)⁺ (rearranged) + Cl⁻ + e⁻", "eV": {"ωB97M-V": 6.21, "PBE0-D3(BJ)": 6.46, "r²SCAN-D4": 6.53, "B2GP-PLYP-D3(BJ)": 6.22, "CCSD(T)": 6.2}, "agreement": "They agree on its sign, and span 0.33 eV (5% of ωB97M-V's).", "of_which_eV": {"zero-point": -0.04, "spin–orbit": -0.04}}]}, {"parts": [{"species": "WCl5", "name": "tungsten pentachloride", "spins": {"WCl5": "doublet", "WCl5⁺": "singlet", "WCl5⁻": "triplet"}, "in_ωB97M-V_eV": {"adiabatic ionisation energy": 8.82, "adiabatic electron affinity": 3.58}}, {"species": "SH", "name": "sulfanyl radical", "spins": {"SH": "doublet", "SH⁺": "triplet", "SH⁻": "singlet"}, "in_ωB97M-V_eV": {"adiabatic ionisation energy": 10.39, "adiabatic electron affinity": 2.27}}], "thresholds": [{"bond dissociation energy at 0 K": "WCl5(SH) → WCl5 + SH", "eV": {"ωB97M-V": 1.12, "PBE0-D3(BJ)": 1.44, "r²SCAN-D4": 1.6, "B2GP-PLYP-D3(BJ)": 1.66, "CCSD(T)": 1.42}, "agreement": "They agree on its sign, and span 0.54 eV (48% of ωB97M-V's).", "of_which_eV": {"zero-point": -0.12, "spin–orbit": -0.16}}, {"dissociative ionisation": "e⁻ + WCl5(SH) → WCl5⁺ + SH + 2 e⁻", "eV": {"ωB97M-V": 9.94, "PBE0-D3(BJ)": 9.99, "r²SCAN-D4": 9.94, "B2GP-PLYP-D3(BJ)": 10.07, "CCSD(T)": 10.04}, "agreement": "They agree on its sign, and span 0.13 eV (1% of ωB97M-V's).", "of_which_eV": {"zero-point": -0.1, "spin–orbit": -0.04}, "dissociation_energy_of_WCl5(SH)⁺_into_these_in_ωB97M-V_eV": 0.82}, {"dissociative ionisation": "e⁻ + WCl5(SH) → WCl5 + SH⁺ + 2 e⁻", "eV": {"ωB97M-V": 11.51, "PBE0-D3(BJ)": 11.8, "r²SCAN-D4": 11.97, "B2GP-PLYP-D3(BJ)": 11.95, "CCSD(T)": 11.76}, "agreement": "They agree on its sign, and span 0.46 eV (4% of ωB97M-V's).", "of_which_eV": {"zero-point": -0.13, "spin–orbit": -0.13}, "dissociation_energy_of_WCl5(SH)⁺_into_these_in_ωB97M-V_eV": 2.38}, {"dissociative attachment": "e⁻ + WCl5(SH) → WCl5⁻ + SH", "eV": {"ωB97M-V": -2.46, "PBE0-D3(BJ)": -1.86, "r²SCAN-D4": -1.52, "B2GP-PLYP-D3(BJ)": -1.6, "CCSD(T)": -2.04}, "agreement": "They agree on its sign, and span 0.94 eV (38% of ωB97M-V's).", "of_which_eV": {"zero-point": -0.14, "spin–orbit": -0.09}, "dissociation_energy_of_WCl5(SH)⁻_into_these_in_ωB97M-V_eV": 1.85}, {"dissociative attachment": "e⁻ + WCl5(SH) → WCl5 + SH⁻", "eV": {"ωB97M-V": -1.14, "PBE0-D3(BJ)": -0.75, "r²SCAN-D4": -0.6, "B2GP-PLYP-D3(BJ)": -0.51, "CCSD(T)": -0.83}, "agreement": "They agree on its sign, and span 0.63 eV (55% of ωB97M-V's).", "of_which_eV": {"zero-point": -0.12, "spin–orbit": -0.13}, "dissociation_energy_of_WCl5(SH)⁻_into_these_in_ωB97M-V_eV": 3.17}, {"ion pair": "e⁻ + WCl5(SH) → WCl5⁺ + SH⁻ + e⁻", "eV": {"ωB97M-V": 7.68, "PBE0-D3(BJ)": 7.8, "r²SCAN-D4": 7.73, "B2GP-PLYP-D3(BJ)": 7.89, "CCSD(T)": 7.79}, "agreement": "They agree on its sign, and span 0.21 eV (3% of ωB97M-V's).", "of_which_eV": {"zero-point": -0.1, "spin–orbit": -0.02}}]}], "notes": ["In ωB97M-V the lowest dissociative ionisation here is e⁻ + WCl5(SH) → WCl4(SH)⁺ (rearranged) + Cl + 2 e⁻, at 9.80 eV. Another is lower in r²SCAN-D4.", "Of the thresholds given, the lowest whose ion keeps its own bonds is e⁻ + WCl5(SH) → WCl5⁺ + SH + 2 e⁻, at 9.94 eV.", "In ωB97M-V the lowest dissociative attachment here is e⁻ + WCl5(SH) → WCl5⁻ + SH, at -2.46 eV. It's the lowest in the other methods too."]}, "structures": [{"species": "WCl5(SH)", "spin": "singlet", "in_ωB97X-D3(BJ)": {"parts": [{"part": "W", "count": 1, "Hirshfeld_charge_e": 0.53}, {"part": "Cl", "count": 2, "distances_Å": {"W–Cl": 2.266}, "Hirshfeld_charge_e": -0.08}, {"part": "Cl", "count": 1, "distances_Å": {"W–Cl": 2.302}, "Hirshfeld_charge_e": -0.13}, {"part": "Cl", "count": 2, "distances_Å": {"W–Cl": 2.285}, "Hirshfeld_charge_e": -0.12}, {"part": "SH", "count": 1, "distances_Å": {"W–S": 2.342}, "Hirshfeld_charge_e": -0.02}], "angles_degrees": {"Cl–W–Cl": [85, 89, 93, 94, 102, 164, 168], "Cl–W–S": [78, 86, 96, 172]}, "zero_point_energy_eV": 0.471, "harmonic_wavenumbers_cm⁻¹": "37 76 114 149 156 176 196 219 229 329 352 383 392 395 415 431 798 2757", "atoms_Å": "W 0.000 0.000 0.000; Cl 2.089 0.097 0.874; Cl -1.820 0.237 -1.335; Cl -1.135 -1.221 1.589; Cl -0.573 1.801 1.285; Cl 0.518 -2.041 -0.889; S 0.855 1.251 -1.785; H 2.132 1.398 -1.408"}}, {"species": "WCl5(SH)⁺", "spin": "doublet", "⟨S²⟩_in_ωB97M-V": 0.76, "starts_relaxed": {"by the learned potential": 20, "by DFT": 6}, "in_ωB97X-D3(BJ)": {"parts": [{"part": "W", "count": 1, "Hirshfeld_charge_e": 0.57, "Hirshfeld_spin": 0.01}, {"part": "Cl", "count": 2, "distances_Å": {"W–Cl": 2.243}, "Hirshfeld_charge_e": 0.0, "Hirshfeld_spin": 0.0}, {"part": "Cl", "count": 1, "distances_Å": {"W–Cl": 2.189}, "Hirshfeld_charge_e": 0.09, "Hirshfeld_spin": -0.01}, {"part": "Cl", "count": 1, "distances_Å": {"W–Cl": 2.311}, "Hirshfeld_charge_e": -0.01, "Hirshfeld_spin": 0.18}, {"part": "Cl", "count": 1, "distances_Å": {"W–Cl": 2.22}, "Hirshfeld_charge_e": 0.04, "Hirshfeld_spin": 0.0}, {"part": "SH", "count": 1, "distances_Å": {"W–S": 2.561}, "Hirshfeld_charge_e": 0.29, "Hirshfeld_spin": 0.82}], "angles_degrees": {"Cl–W–Cl": [88, 89, 90, 96, 97, 105, 158, 166], "Cl–W–S": [70, 80, 86, 89, 166]}, "zero_point_energy_eV": 0.458, "harmonic_wavenumbers_cm⁻¹": "46 89 111 118 157 161 180 187 223 260 325 356 410 421 444 464 708 2727", "atoms_Å": "W 0.000 0.000 0.000; Cl 2.044 -0.150 0.912; Cl -1.779 0.422 -1.298; Cl -1.119 -0.718 1.738; Cl -0.008 2.233 0.595; Cl 0.433 -1.812 -1.208; S 1.104 1.416 -1.826; H 2.306 1.600 -1.251"}}, {"species": "WCl5(SH)⁻", "spin": "doublet", "⟨S²⟩_in_ωB97M-V": 0.76, "starts_relaxed": {"by the learned potential": 20, "by DFT": 6}, "in_ωB97X-D3(BJ)": {"parts": [{"part": "W", "count": 1, "Hirshfeld_charge_e": 0.41, "Hirshfeld_spin": 0.78}, {"part": "Cl", "count": 1, "distances_Å": {"W–Cl": 2.348}, "Hirshfeld_charge_e": -0.26, "Hirshfeld_spin": 0.07}, {"part": "Cl", "count": 1, "distances_Å": {"W–Cl": 2.335}, "Hirshfeld_charge_e": -0.24, "Hirshfeld_spin": 0.08}, {"part": "Cl", "count": 1, "distances_Å": {"W–Cl": 2.386}, "Hirshfeld_charge_e": -0.31, "Hirshfeld_spin": 0.07}, {"part": "Cl", "count": 2, "distances_Å": {"W–Cl": 2.32}, "Hirshfeld_charge_e": -0.22, "Hirshfeld_spin": 0.0}, {"part": "SH", "count": 1, "distances_Å": {"W–S": 2.334}, "Hirshfeld_charge_e": -0.16, "Hirshfeld_spin": 0.01}], "angles_degrees": {"Cl–W–Cl": [86, 90, 91, 92, 172, 176], "Cl–W–S": [86, 90, 94, 178]}, "zero_point_energy_eV": 0.436, "harmonic_wavenumbers_cm⁻¹": "77 89 106 136 151 160 172 180 189 281 290 311 336 345 352 394 726 2733", "atoms_Å": "W 0.000 0.000 0.000; Cl 2.093 -0.135 1.057; Cl -2.000 0.219 -1.184; Cl -1.076 -1.123 1.810; Cl -0.439 1.966 1.151; Cl 0.334 -2.110 -0.905; S 0.981 1.095 -1.812; H 2.249 1.113 -1.376"}}], "notes_on_the_results": {"doubts": ["ωB97M-V is 0.42 eV from CCSD(T) for e⁻ + WCl5(SH) → WCl5⁻ + SH (and over 0.35 eV for 1 more threshold), so the main value is unsure.", "CCSD(T) is unsure, since its triples move it by 0.90 eV for e⁻ + WCl5(SH) → WCl5⁻ + SH (and over 0.6 eV for 3 more thresholds).", "In B2GP-PLYP-D3(BJ), WCl5(SH)⁻ at the neutral's structure slid away from the electronic state that it started in."]}, "run_times": ["ωB97X-D3(BJ) relaxations of a neutral species, with its vibrations, and its single points in four functionals and with spin–orbit coupling, and its ions at that structure, its Hartree–Fock orbitals and its dipole in small fields, in PySCF, 3 runs (6 to 8 atoms): 1,777 to 2,376 s each on 8 vCPUs (AMD EPYC, Intel Xeon).", "CCSD(T) in a quadruple-zeta basis, in PySCF, 17 runs (6 to 8 atoms): 465 to 14,783 s each on 32 vCPUs (AMD EPYC, Intel Xeon).", "CCSD(T) in a quadruple-zeta basis, in PySCF, with no result as it passed its time limit: 21,604 s on 32 vCPUs (AMD EPYC).", "CCSD(T) in a quadruple-zeta basis, in PySCF (8 atoms): 16,431 s on 60 vCPUs (AMD EPYC).", "search over the ions' shapes, conformers and spins, with the learned potential OrbMol-v2, 3 runs (6 to 8 atoms): 30 to 55 s each on 4 vCPUs (AMD EPYC).", "ωB97X-D3(BJ) relaxations of a cation, with its vibrations, and its single points in four functionals and with spin–orbit coupling, in PySCF, 3 runs (6 to 8 atoms): 1,019 to 3,031 s each on 8 vCPUs (AMD EPYC).", "ωB97X-D3(BJ) relaxations of an anion, with its vibrations, and its single points in four functionals and with spin–orbit coupling, in PySCF, 3 runs (6 to 8 atoms): 1,953 to 3,325 s each on 8 vCPUs (AMD EPYC).", "search over shapes, conformers and spins, with the learned potential OrbMol-v2 (7 atoms): 27 s on 4 vCPUs (AMD EPYC).", "ωB97X-D3(BJ) relaxations of a neutral species, with its vibrations, and its single points in four functionals and with spin–orbit coupling, and its ions at that structure, its Hartree–Fock orbitals and its dipole in small fields, in PySCF, 2 runs (1 to 2 atoms): 20 to 40 s each on 4 vCPUs (AMD EPYC).", "CCSD(T) in a quadruple-zeta basis, in PySCF, 6 runs (1 to 2 atoms): 6 to 18 s each on 4 vCPUs (AMD EPYC).", "ωB97X-D3(BJ) relaxations of a cation, with its vibrations, and its single points in four functionals and with spin–orbit coupling, in PySCF, 2 runs (1 to 2 atoms): 14 to 25 s each on 4 vCPUs (AMD EPYC).", "ωB97X-D3(BJ) relaxations of an anion, with its vibrations, and its single points in four functionals and with spin–orbit coupling, in PySCF, 2 runs (1 to 2 atoms): 13 to 28 s each on 4 vCPUs (AMD EPYC)."]}